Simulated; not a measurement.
{"formula": "Sc3Nb3Ru10B4", "space_group": "Amm2", "property": "electric field gradients and quadrupole couplings", "method": {"name": "r²SCAN", "program": "dft", "known_error": "In our tests on 74 crystals, 83 quadrupole couplings of various elements lay typically 10% from the measured ones, and within 25% four times in five, though small ones can be far off."}, "notes": ["The gradients are for atoms at rest. Vzz is the tensor's principal value of largest size. A coupling is the size of eQVzz/h, for the isotope's tabulated quadrupole moment Q (Stone, IAEA, INDC(NDS)-0833, 2021). A site's number counts its element's sites in the structure's order."], "caution": "Some of these results are doubtful; see the notes after them.", "structure": {"cell": {"a": 3.057, "b": 13.283, "c": 13.306}, "sites": [["Sc", "2a", 0, 0, 0], ["Sc", "4d", 0, 0.1743, 0.3244], ["Nb", "2a", 0, 0, 0.6507], ["Nb", "4d", 0, 0.2476, 0.0734], ["Ru", "2b", 0.5, 0, 0.3272], ["Ru", "2b", 0.5, 0, 0.8197], ["Ru", "4e", 0.5, 0.1028, 0.5082], ["Ru", "4e", 0.5, 0.1056, 0.1485], ["Ru", "4e", 0.5, 0.1734, 0.7157], ["Ru", "4e", 0.5, 0.1767, 0.9288], ["B", "2a", 0, 0, 0.2047], ["B", "2a", 0, 0, 0.4458], ["B", "4d", 0, 0.1226, 0.8237]], "relaxed_in": "r²SCAN", "starting_structure": "a calculated one from the Materials Project"}, "values": {"sites": {"Sc1": {"Vzz_1e21_V_per_m2": 1.92, "asymmetry": 0.16, "isotope": "45Sc", "quadrupole_coupling_size_MHz": 10.2, "highest_NQR_line_MHz": 2.19}, "Sc2": {"Vzz_1e21_V_per_m2": 2.01, "asymmetry": 0.91, "isotope": "45Sc", "quadrupole_coupling_size_MHz": 10.7, "highest_NQR_line_MHz": 2.09}, "Nb1": {"Vzz_1e21_V_per_m2": 3.53, "asymmetry": 0.34, "isotope": "93Nb", "quadrupole_coupling_size_MHz": 27.3, "highest_NQR_line_MHz": 4.51}, "Nb2": {"Vzz_1e21_V_per_m2": -3.01, "asymmetry": 0.15, "isotope": "93Nb", "quadrupole_coupling_size_MHz": 23.3, "highest_NQR_line_MHz": 3.88}, "Ru1": {"Vzz_1e21_V_per_m2": -7.72, "asymmetry": 0.55, "isotope": "101Ru", "quadrupole_coupling_size_MHz": 85.8, "highest_NQR_line_MHz": 24.4}, "Ru2": {"Vzz_1e21_V_per_m2": -8.94, "asymmetry": 0.21, "isotope": "101Ru", "quadrupole_coupling_size_MHz": 99.5, "highest_NQR_line_MHz": 29.6}, "Ru3": {"Vzz_1e21_V_per_m2": -4.47, "asymmetry": 0.37, "isotope": "101Ru", "quadrupole_coupling_size_MHz": 49.8, "highest_NQR_line_MHz": 14.5}, "Ru4": {"Vzz_1e21_V_per_m2": 1.95, "asymmetry": 0.92, "isotope": "101Ru", "quadrupole_coupling_size_MHz": 21.7, "highest_NQR_line_MHz": 5.82}, "Ru5": {"Vzz_1e21_V_per_m2": 3.3, "asymmetry": 0.58, "isotope": "101Ru", "quadrupole_coupling_size_MHz": 36.7, "highest_NQR_line_MHz": 10.4}, "Ru6": {"Vzz_1e21_V_per_m2": null}, "B1": {"Vzz_1e21_V_per_m2": 0.01}, "B2": {"Vzz_1e21_V_per_m2": -0.07, "asymmetry": 0.07, "Vzz_axis": "along a", "isotope": "11B", "quadrupole_coupling_size_MHz": 0.07, "highest_NQR_line_MHz": 0.035}, "B3": {"Vzz_1e21_V_per_m2": 0.06, "asymmetry": 0.97, "isotope": "11B", "quadrupole_coupling_size_MHz": 0.06, "highest_NQR_line_MHz": 0.034}}}, "ground_state": {"method": "r²SCAN", "program": "dft", "energy_above_hull_meV_per_atom": 4, "magnetic_order": "none"}, "notes_on_the_results": {"notes": ["In 10²¹ V/m², Vzz comes out as −1.01 (asymmetry 0.92) at Ru6. That isn't given as a value, since it changes much with the k-points.", "At B1, a coarser mesh of k-points changes the gradient by 83%.", "At B3, a coarser mesh of k-points changes the gradient by 13%.", "By Löwdin's projections, B1's p orbital along the axis of Vzz holds 0.88 electrons, and the two across it 0.86 each on average; B2's p orbital along the axis of Vzz holds 0.83 electrons, and the two across it 0.88 each on average; B3's p orbital along the axis of Vzz holds 0.88 electrons, and the two across it 0.86 each on average. These counts move charge from anions to cations, so they compare only between sites with like neighbours, and to about 0.03 electron. In our tests an imbalance of under 0.2 electron followed the gradient poorly.", "At Sc1, Sc2, Nb1, Nb2, Ru1, Ru2, Ru3, Ru4 and Ru5, a coarser mesh of k-points may change the gradient by up to a quarter, or by 0.04 × 10²¹ V/m² where it is small.", "At B1 the asymmetry comes out as 0.72, with Vzz along b, and 11B's coupling and highest NQR line as 0.013 and 0.007 MHz. Only Vzz is given as a value, and it shows only that the gradient is near zero, since in a metal so small a one may be mostly the k-mesh's noise.", "Where the asymmetry is near 1, Vzz's sign and axis say little."]}, "run_times": {"this_property": ["r²SCAN single point with electric field gradients, 2 runs (20 atoms): 21 s (324 k-points) and 47 s (704 k-points) on 16 vCPUs (AMD EPYC).", "r²SCAN single point (20 atoms, 324 k-points): 37 s on 16 vCPUs (AMD EPYC).", "Together these used 28 vCPU-minutes."]}}